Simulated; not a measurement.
{"series": "exchange with a surface group, as the crystal changes (reaction: PH₃(g) + H* → PH₂* + H₂(g); face: (001)-2×2; cover of the other sites: H; at a surface P atom)", "what_changes": "the crystal", "about": "These values are gathered from the members' own records, and the series may have further members that aren't given here. A pair of members is compared in the methods that have both. The methods disagree on it if two put it in opposite orders, each by more than any stated margin, and it's otherwise too close to tell if one is within that margin. Signs are counted likewise. A percentage is null where the mean size is within the margin. Agreement between methods doesn't show that they're right.", "quantities": [{"quantity": "the barrier from the lowest earlier minimum on the surface to the saddle, in eV", "methods_and_checks": ["Plane-wave PAW DFT on slabs in the DFT code, with no zero-point terms. A learned potential proposed the structures, r²SCAN+rVV10 converged them, and any other method is a single point on those. This sort of step hasn't been checked against measurements. Where 17 of our saddles' energies from the gas were set against experiments, mostly for small molecules on silicon and metals, r²SCAN+rVV10 was off by 0.38 eV on average (70% of their mean size), and too low in 16. On the same structures the error was 0.30 eV (55%) in rev-vdW-DF2, 0.28 eV (51%) in RPBE. RPBE has no dispersion term, so can put a state that dispersion binds, as it does a large adsorbed molecule, far too high. The methods' agreement is therefore also counted without it."], "members": [{"member": "GaP", "r²SCAN+rVV10": 1.65, "HSE06-D3(BJ)": 1.77, "rev-vdW-DF2": 1.52, "RPBE": 1.61, "ωB97M-V": 2.29}, {"member": "In₀.₅Ga₀.₅P", "r²SCAN+rVV10": 1.67, "HSE06-D3(BJ)": 1.8, "rev-vdW-DF2": 1.52, "RPBE": 1.59, "ωB97M-V": 2.42}], "agreement": {"margin": 0.03, "all methods but RPBE": {"on_each_member's_sign": {"agree": 2, "disagree": 0}, "on_each_pair's_order": {"agree": 0, "disagree": 0, "too_close_to_tell": 1}}, "all methods": {"on_each_member's_sign": {"agree": 2, "disagree": 0}, "on_each_pair's_order": {"agree": 0, "disagree": 0, "too_close_to_tell": 1}}, "HSE06-D3(BJ) against r²SCAN+rVV10": {"on_each_member's_sign": {"agree": 2, "disagree": 0}, "on_each_pair's_order": {"agree": 0, "disagree": 0, "too_close_to_tell": 1}, "mean_difference": 0.125, "mean_absolute_difference_as_percent_of_the_mean_size": 7.5, "mean_absolute_difference_in_changes_between_members_as_percent_of_their_mean_size": null}, "rev-vdW-DF2 against r²SCAN+rVV10": {"on_each_member's_sign": {"agree": 2, "disagree": 0}, "on_each_pair's_order": {"agree": 0, "disagree": 0, "too_close_to_tell": 1}, "mean_difference": -0.14, "mean_absolute_difference_as_percent_of_the_mean_size": 8.4, "mean_absolute_difference_in_changes_between_members_as_percent_of_their_mean_size": null}, "ωB97M-V against r²SCAN+rVV10": {"on_each_member's_sign": {"agree": 2, "disagree": 0}, "on_each_pair's_order": {"agree": 0, "disagree": 0, "too_close_to_tell": 1}, "mean_difference": 0.695, "mean_absolute_difference_as_percent_of_the_mean_size": 41.9, "mean_absolute_difference_in_changes_between_members_as_percent_of_their_mean_size": null}, "RPBE against r²SCAN+rVV10": {"on_each_member's_sign": {"agree": 2, "disagree": 0}, "on_each_pair's_order": {"agree": 0, "disagree": 0, "too_close_to_tell": 1}, "mean_difference": -0.06, "mean_absolute_difference_as_percent_of_the_mean_size": 3.6, "mean_absolute_difference_in_changes_between_members_as_percent_of_their_mean_size": null}}}, {"quantity": "the largest rise on the whole way from the reactants to the products, any desorption included, in eV", "methods_and_checks": ["Plane-wave PAW DFT on slabs in the DFT code, with no zero-point terms. A learned potential proposed the structures, r²SCAN+rVV10 converged them, and any other method is a single point on those. This sort of step hasn't been checked against measurements. Where 17 of our saddles' energies from the gas were set against experiments, mostly for small molecules on silicon and metals, r²SCAN+rVV10 was off by 0.38 eV on average (70% of their mean size), and too low in 16. On the same structures the error was 0.30 eV (55%) in rev-vdW-DF2, 0.28 eV (51%) in RPBE. RPBE has no dispersion term, so can put a state that dispersion binds, as it does a large adsorbed molecule, far too high. The methods' agreement is therefore also counted without it."], "members": [{"member": "GaP", "r²SCAN+rVV10": 1.65, "HSE06-D3(BJ)": 1.77, "rev-vdW-DF2": 1.52, "RPBE": 1.77, "ωB97M-V": 2.29}, {"member": "In₀.₅Ga₀.₅P", "r²SCAN+rVV10": 1.67, "HSE06-D3(BJ)": 1.8, "rev-vdW-DF2": 1.52, "RPBE": 1.69, "ωB97M-V": 2.42}], "agreement": {"margin": 0.03, "all methods but RPBE": {"on_each_member's_sign": {"agree": 2, "disagree": 0}, "on_each_pair's_order": {"agree": 0, "disagree": 0, "too_close_to_tell": 1}}, "all methods": {"on_each_member's_sign": {"agree": 2, "disagree": 0}, "on_each_pair's_order": {"agree": 0, "disagree": 1}}, "HSE06-D3(BJ) against r²SCAN+rVV10": {"on_each_member's_sign": {"agree": 2, "disagree": 0}, "on_each_pair's_order": {"agree": 0, "disagree": 0, "too_close_to_tell": 1}, "mean_difference": 0.125, "mean_absolute_difference_as_percent_of_the_mean_size": 7.5, "mean_absolute_difference_in_changes_between_members_as_percent_of_their_mean_size": null}, "rev-vdW-DF2 against r²SCAN+rVV10": {"on_each_member's_sign": {"agree": 2, "disagree": 0}, "on_each_pair's_order": {"agree": 0, "disagree": 0, "too_close_to_tell": 1}, "mean_difference": -0.14, "mean_absolute_difference_as_percent_of_the_mean_size": 8.4, "mean_absolute_difference_in_changes_between_members_as_percent_of_their_mean_size": null}, "ωB97M-V against r²SCAN+rVV10": {"on_each_member's_sign": {"agree": 2, "disagree": 0}, "on_each_pair's_order": {"agree": 0, "disagree": 0, "too_close_to_tell": 1}, "mean_difference": 0.695, "mean_absolute_difference_as_percent_of_the_mean_size": 41.9, "mean_absolute_difference_in_changes_between_members_as_percent_of_their_mean_size": null}, "RPBE against r²SCAN+rVV10": {"on_each_member's_sign": {"agree": 2, "disagree": 0}, "on_each_pair's_order": {"agree": 0, "disagree": 0, "too_close_to_tell": 1}, "mean_difference": 0.07, "mean_absolute_difference_as_percent_of_the_mean_size": 4.2, "mean_absolute_difference_in_changes_between_members_as_percent_of_their_mean_size": null}}}, {"quantity": "the saddle's energy from the gas, in eV", "methods_and_checks": ["Plane-wave PAW DFT on slabs in the DFT code, with no zero-point terms. A learned potential proposed the structures, r²SCAN+rVV10 converged them, and any other method is a single point on those. This sort of step hasn't been checked against measurements. Where 17 of our saddles' energies from the gas were set against experiments, mostly for small molecules on silicon and metals, r²SCAN+rVV10 was off by 0.38 eV on average (70% of their mean size), and too low in 16. On the same structures the error was 0.30 eV (55%) in rev-vdW-DF2, 0.28 eV (51%) in RPBE. RPBE has no dispersion term, so can put a state that dispersion binds, as it does a large adsorbed molecule, far too high. The methods' agreement is therefore also counted without it."], "members": [{"member": "GaP", "r²SCAN+rVV10": 1.34, "HSE06-D3(BJ)": 1.34, "rev-vdW-DF2": 1.24, "RPBE": 1.77, "ωB97M-V": 1.91}, {"member": "In₀.₅Ga₀.₅P", "r²SCAN+rVV10": 1.3, "HSE06-D3(BJ)": 1.32, "rev-vdW-DF2": 1.18, "RPBE": 1.69, "ωB97M-V": 2.0}], "agreement": {"margin": 0.03, "all methods but RPBE": {"on_each_member's_sign": {"agree": 2, "disagree": 0}, "on_each_pair's_order": {"agree": 0, "disagree": 1}}, "all methods": {"on_each_member's_sign": {"agree": 2, "disagree": 0}, "on_each_pair's_order": {"agree": 0, "disagree": 1}}, "HSE06-D3(BJ) against r²SCAN+rVV10": {"on_each_member's_sign": {"agree": 2, "disagree": 0}, "on_each_pair's_order": {"agree": 0, "disagree": 0, "too_close_to_tell": 1}, "mean_difference": 0.01, "mean_absolute_difference_as_percent_of_the_mean_size": 0.8, "mean_absolute_difference_in_changes_between_members_as_percent_of_their_mean_size": 50.0}, "rev-vdW-DF2 against r²SCAN+rVV10": {"on_each_member's_sign": {"agree": 2, "disagree": 0}, "on_each_pair's_order": {"agree": 1, "disagree": 0}, "mean_difference": -0.11, "mean_absolute_difference_as_percent_of_the_mean_size": 8.3, "mean_absolute_difference_in_changes_between_members_as_percent_of_their_mean_size": 50.0}, "ωB97M-V against r²SCAN+rVV10": {"on_each_member's_sign": {"agree": 2, "disagree": 0}, "on_each_pair's_order": {"agree": 0, "disagree": 1}, "mean_difference": 0.635, "mean_absolute_difference_as_percent_of_the_mean_size": 48.1, "mean_absolute_difference_in_changes_between_members_as_percent_of_their_mean_size": 325.0}, "RPBE against r²SCAN+rVV10": {"on_each_member's_sign": {"agree": 2, "disagree": 0}, "on_each_pair's_order": {"agree": 1, "disagree": 0}, "mean_difference": 0.41, "mean_absolute_difference_as_percent_of_the_mean_size": 31.1, "mean_absolute_difference_in_changes_between_members_as_percent_of_their_mean_size": 100.0}}}, {"quantity": "the adsorption energy, in eV", "methods_and_checks": ["Plane-wave PAW DFT on slabs in the DFT code, with no zero-point terms. A learned potential proposed the structures, r²SCAN+rVV10 converged them, and any other method is a single point on those. This sort of step hasn't been checked against measurements. Where 17 of our saddles' energies from the gas were set against experiments, mostly for small molecules on silicon and metals, r²SCAN+rVV10 was off by 0.38 eV on average (70% of their mean size), and too low in 16. On the same structures the error was 0.30 eV (55%) in rev-vdW-DF2, 0.28 eV (51%) in RPBE. RPBE has no dispersion term, so can put a state that dispersion binds, as it does a large adsorbed molecule, far too high. The methods' agreement is therefore also counted without it."], "members": [{"member": "GaP", "r²SCAN+rVV10": -0.31, "HSE06-D3(BJ)": -0.43, "rev-vdW-DF2": -0.29, "RPBE": 0.17, "ωB97M-V": -0.38}, {"member": "In₀.₅Ga₀.₅P", "r²SCAN+rVV10": -0.37, "HSE06-D3(BJ)": -0.48, "rev-vdW-DF2": -0.33, "RPBE": 0.11, "ωB97M-V": -0.42}], "agreement": {"margin": 0.03, "all methods but RPBE": {"on_each_member's_sign": {"agree": 2, "disagree": 0}, "on_each_pair's_order": {"agree": 1, "disagree": 0}}, "all methods": {"on_each_member's_sign": {"agree": 0, "disagree": 2}, "on_each_pair's_order": {"agree": 1, "disagree": 0}}, "HSE06-D3(BJ) against r²SCAN+rVV10": {"on_each_member's_sign": {"agree": 2, "disagree": 0}, "on_each_pair's_order": {"agree": 1, "disagree": 0}, "mean_difference": -0.115, "mean_absolute_difference_as_percent_of_the_mean_size": 33.8, "mean_absolute_difference_in_changes_between_members_as_percent_of_their_mean_size": 16.7}, "rev-vdW-DF2 against r²SCAN+rVV10": {"on_each_member's_sign": {"agree": 2, "disagree": 0}, "on_each_pair's_order": {"agree": 1, "disagree": 0}, "mean_difference": 0.03, "mean_absolute_difference_as_percent_of_the_mean_size": 8.8, "mean_absolute_difference_in_changes_between_members_as_percent_of_their_mean_size": 33.3}, "ωB97M-V against r²SCAN+rVV10": {"on_each_member's_sign": {"agree": 2, "disagree": 0}, "on_each_pair's_order": {"agree": 1, "disagree": 0}, "mean_difference": -0.06, "mean_absolute_difference_as_percent_of_the_mean_size": 17.6, "mean_absolute_difference_in_changes_between_members_as_percent_of_their_mean_size": 33.3}, "RPBE against r²SCAN+rVV10": {"on_each_member's_sign": {"agree": 0, "disagree": 2}, "on_each_pair's_order": {"agree": 1, "disagree": 0}, "mean_difference": 0.48, "mean_absolute_difference_as_percent_of_the_mean_size": 141.2, "mean_absolute_difference_in_changes_between_members_as_percent_of_their_mean_size": 0.0}}}, {"quantity": "the reaction energy, in eV", "methods_and_checks": ["Plane-wave PAW DFT on slabs in the DFT code, with no zero-point terms. A learned potential proposed the structures, r²SCAN+rVV10 converged them, and any other method is a single point on those. This sort of step hasn't been checked against measurements. Where 17 of our saddles' energies from the gas were set against experiments, mostly for small molecules on silicon and metals, r²SCAN+rVV10 was off by 0.38 eV on average (70% of their mean size), and too low in 16. On the same structures the error was 0.30 eV (55%) in rev-vdW-DF2, 0.28 eV (51%) in RPBE. RPBE has no dispersion term, so can put a state that dispersion binds, as it does a large adsorbed molecule, far too high. The methods' agreement is therefore also counted without it."], "members": [{"member": "GaP", "r²SCAN+rVV10": -0.18, "HSE06-D3(BJ)": -0.25, "rev-vdW-DF2": -0.22, "RPBE": 0.07, "ωB97M-V": -0.11}, {"member": "In₀.₅Ga₀.₅P", "r²SCAN+rVV10": -0.18, "HSE06-D3(BJ)": -0.24, "rev-vdW-DF2": -0.22, "RPBE": 0.07, "ωB97M-V": -0.1}], "agreement": {"margin": 0.03, "all methods but RPBE": {"on_each_member's_sign": {"agree": 2, "disagree": 0}, "on_each_pair's_order": {"agree": 0, "disagree": 0, "too_close_to_tell": 1}}, "all methods": {"on_each_member's_sign": {"agree": 0, "disagree": 2}, "on_each_pair's_order": {"agree": 0, "disagree": 0, "too_close_to_tell": 1}}, "HSE06-D3(BJ) against r²SCAN+rVV10": {"on_each_member's_sign": {"agree": 2, "disagree": 0}, "on_each_pair's_order": {"agree": 0, "disagree": 0, "too_close_to_tell": 1}, "mean_difference": -0.065, "mean_absolute_difference_as_percent_of_the_mean_size": 36.1, "mean_absolute_difference_in_changes_between_members_as_percent_of_their_mean_size": null}, "rev-vdW-DF2 against r²SCAN+rVV10": {"on_each_member's_sign": {"agree": 2, "disagree": 0}, "on_each_pair's_order": {"agree": 0, "disagree": 0, "too_close_to_tell": 1}, "mean_difference": -0.04, "mean_absolute_difference_as_percent_of_the_mean_size": 22.2, "mean_absolute_difference_in_changes_between_members_as_percent_of_their_mean_size": null}, "ωB97M-V against r²SCAN+rVV10": {"on_each_member's_sign": {"agree": 2, "disagree": 0}, "on_each_pair's_order": {"agree": 0, "disagree": 0, "too_close_to_tell": 1}, "mean_difference": 0.075, "mean_absolute_difference_as_percent_of_the_mean_size": 41.7, "mean_absolute_difference_in_changes_between_members_as_percent_of_their_mean_size": null}, "RPBE against r²SCAN+rVV10": {"on_each_member's_sign": {"agree": 0, "disagree": 2}, "on_each_pair's_order": {"agree": 0, "disagree": 0, "too_close_to_tell": 1}, "mean_difference": 0.25, "mean_absolute_difference_as_percent_of_the_mean_size": 138.9, "mean_absolute_difference_in_changes_between_members_as_percent_of_their_mean_size": null}}}]}